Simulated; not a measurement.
{"material": "amorphous SiO₂/largely crystalline HfO₂ with an oxide layer of 75% Ga and 25% La", "family": "dipole layers between amorphous silica and largely crystalline hafnia", "design": {"dopant": "Ga", "codopant": "La", "share": 25}, "added_cations_1e14_per_cm2": {"Ga": 5.44, "La": 1.81}, "method": "Learned potentials made this structure. NEP89 quenched the two films, and PET-MAD relaxed them, and then, with every mass set to 25 u, melted the middle of the stack at 5000 K, held it at 3200 K for 4.5 ps, cooled it to 1400 K in 9 ps and then to 100 K, and relaxed it. r²SCAN at 500 eV (PAW, Γ point, dipole correction) then relaxed it for up to 12 steps, towards 0.12 eV/Å. Atoms tagged 0 stayed where the potentials put them, and those tagged 2 moved as one body. The undoped stacks' and crystalline oxides' values were calculated beforehand in the DFT code, with the same PAW files. A threshold shift is the vacuum step of a blank, which is the same stack with a layer of HfO₂, less this stack's.", "check_against_measurements": "This method missed its check: for six elements, differences between mean shifts were 0.32 V off, where 0.25 was allowed and predicting no change gives 0.44. That supports a large change's direction, and not its size. The other quantities are unchecked. No measured shift was compared for Ga.", "limits": "There is no silicon channel, gate metal or fixed charge, and the layer was put at the interface by hand. The potentials have no explicit long-range electrostatics. PET-MAD's energies favour large dipoles more than r²SCAN's do, so it probably exaggerates differences between layers. The slab's free faces can set its gap. The melt's height is fixed by an assumed volume for each oxide, which the added thickness mostly repeats.", "note": "This is one small glass. Its step scatters from glass to glass by 0.6 to 1.2 V, depending on the layer, so only the mean of many is a prediction. A state's shares are as the DFT code divides it among the atoms, and another division would give other shares.", "zero_of_the_shifts": "The blank only adds HfO₂ to HfO₂, which should shift nothing, yet its vacuum step lies 0.26 ± 0.05 V from that of the stack with no layer, for an unknown cause. So the zero of these shifts is unsure by about that much, and those from the blank were mostly more negative than the measured ones. This layer's mean shift is negative from the blank and positive from the stack with no layer, so the calculation doesn't show which way it moves a threshold.", "threshold_shift_of_all_cells_V": {"mean": -0.151, "standard_error": 0.07, "cells": 128, "mean_from_the_stack_with_no_layer": 0.114}, "r2SCAN": {"vacuum_step_hafnia_less_silica_eV": -1.51, "slab_gap_eV": 4.116, "highest_filled_state_shares": {"Si": 0.0, "O": 0.94, "Hf": 0.04, "Ga": 0.01, "La": 0.0}, "lowest_empty_state_shares": {"Si": 0.0, "O": 0.47, "Hf": 0.37, "Ga": 0.15, "La": 0.01}, "threshold_shift_V": 0.262, "largest_force_left_eV_per_angstrom": 0.124, "dopants": {"Ga": {"effective_coordination_number": 4.06, "oxygen_bond_angstrom": 1.874, "share_of_its_oxygens_on_Si": 0.24, "share_of_its_oxygens_on_Hf": 0.71}, "La": {"effective_coordination_number": 6.35, "oxygen_bond_angstrom": 2.516, "share_of_its_oxygens_on_Si": 0.23, "share_of_its_oxygens_on_Hf": 0.77}}, "Si_O_Si_bridges": 44, "oxygens_on_one_Si": 8, "O_O_bonds": 0}, "structure_from_the_learned_potentials": {"cell_angstrom": [10.5, 10.5, 29.0], "elements": "Si O O O O O O Si O Si O O Si O Si Si O O O O O O O Si O Si Si Si O Si O O Si O Si O O O Si Si O O O O O O Si Si O O O O O O Si Si O O O O O Si Si O O O O Si O Si O Si Hf O O Hf O O Hf Hf Hf O O Hf O O Hf O O O O O O Hf Hf O O Hf O O O O O O O O Hf O O Hf O O Hf Hf O O Hf O O O O O O Hf O Hf O O O Hf O O O Hf Hf Hf Hf O O O O O Hf Hf O Ga Ga Ga O O O Ga O La Ga O O O O La O O Ga O", "tags": "11101010101011101001100101010110001111101001011000011100110100110100000121111222111222112121221211121112111222122122121122212111121221212121222211111111111111111111", "positions_angstrom": [[8.528, 3.834, 11.815], [2.058, 10.13, 11.241], [1.44, 1.103, 15.15], [4.388, 4.452, 6.27], [4.902, 7.295, 13.467], [7.135, 4.186, 6.203], [0.637, 1.849, 12.323], [8.097, 5.47, 6.579], [6.001, 2.426, 12.552], [2.338, 1.19, 6.015], [6.38, 1.43, 10.022], [5.652, 2.505, 7.648], [5.408, 8.513, 9.645], [7.571, 6.69, 9.963], [3.071, 4.532, 12.739], [0.326, 8.301, 8.64], [6.905, 9.141, 9.823], [5.387, 7.601, 8.248], [7.51, 8.94, 7.182], [7.088, 0.098, 12.274], [5.23, 7.348, 10.734], [2.685, 3.723, 7.983], [7.8, 0.941, 7.772], [0.779, 3.06, 11.28], [9.202, 10.196, 5.626], [6.93, 1.521, 11.549], [0.176, 9.542, 5.958], [4.408, 6.906, 12.003], [9.549, 5.746, 5.878], [3.451, 0.338, 10.796], [2.487, 5.632, 13.814], [5.148, 8.707, 5.986], [6.307, 1.23, 8.42], [0.181, 9.492, 7.572], [1.726, 8.532, 11.19], [8.242, 4.323, 13.34], [9.481, 8.431, 9.534], [2.967, 7.76, 11.981], [7.348, 5.247, 9.32], [5.132, 10.328, 6.243], [8.374, 2.204, 11.719], [1.743, 5.409, 6.043], [5.978, 4.854, 8.484], [4.196, 5.314, 11.878], [0.517, 6.892, 7.85], [3.337, 1.599, 9.757], [4.611, 1.929, 13.301], [0.481, 6.482, 6.276], [0.49, 7.967, 5.49], [2.345, 2.781, 5.557], [3.814, 0.568, 5.697], [4.336, 9.657, 10.09], [1.635, 8.282, 9.585], [2.026, 4.01, 11.655], [2.765, 4.144, 6.412], [6.256, 7.944, 6.918], [7.512, 4.291, 10.612], [7.155, 9.031, 14.341], [8.501, 5.274, 8.154], [4.044, 0.846, 12.224], [6.557, 0.323, 5.58], [7.849, 10.387, 6.511], [7.938, 9.453, 13.028], [9.552, 6.924, 14.548], [1.267, 0.123, 5.385], [0.999, 2.616, 9.714], [5.297, 0.058, 7.868], [2.272, 2.344, 8.728], [1.971, 1.234, 7.598], [5.749, 4.013, 7.094], [7.004, 6.656, 6.299], [8.109, 8.146, 10.317], [9.897, 2.221, 23.18], [7.164, 0.57, 19.931], [7.117, 4.405, 19.678], [0.484, 5.568, 19.517], [9.258, 9.031, 18.486], [3.499, 3.97, 23.606], [2.056, 7.468, 22.084], [4.647, 5.718, 23.172], [3.026, 7.39, 18.117], [1.745, 5.628, 18.014], [4.208, 7.391, 19.886], [9.895, 5.72, 23.188], [5.897, 5.719, 21.587], [5.939, 0.468, 23.554], [0.57, 2.146, 19.501], [1.87, 3.913, 19.917], [8.747, 7.471, 23.615], [1.482, 8.861, 14.243], [8.75, 0.477, 23.614], [1.817, 0.472, 20.011], [8.748, 3.969, 23.61], [4.646, 9.215, 23.178], [0.645, 9.392, 19.459], [0.646, 9.213, 21.603], [4.325, 5.616, 17.924], [0.621, 2.596, 16.13], [8.091, 4.357, 16.198], [0.69, 3.972, 23.552], [6.912, 7.464, 19.805], [4.281, 9.223, 15.342], [4.424, 2.335, 17.74], [3.174, 9.217, 21.79], [1.729, 2.136, 17.871], [9.268, 6.015, 18.504], [3.171, 7.923, 14.375], [8.426, 2.221, 21.79], [0.69, 0.47, 23.553], [7.312, 7.47, 22.081], [0.395, 7.985, 11.849], [3.499, 7.468, 23.605], [9.898, 9.219, 23.19], [5.489, 5.713, 19.562], [8.425, 9.222, 21.803], [3.171, 5.718, 21.789], [8.326, 0.543, 18.358], [0.653, 2.219, 21.597], [4.578, 3.861, 19.79], [7.148, 10.449, 16.796], [0.645, 5.723, 21.601], [3.178, 2.217, 21.796], [5.94, 3.975, 23.553], [5.569, 2.017, 19.408], [3.499, 0.466, 23.609], [6.207, 8.846, 16.071], [2.714, 6.934, 16.073], [7.142, 2.33, 18.015], [9.648, 2.205, 17.665], [7.313, 0.471, 22.086], [1.432, 7.459, 19.854], [8.424, 5.721, 21.8], [5.939, 7.465, 23.549], [8.402, 4.004, 18.187], [7.31, 3.971, 22.081], [3.169, 3.882, 18.18], [4.646, 2.218, 23.185], [1.941, 9.144, 17.929], [5.9, 2.225, 21.602], [9.86, 3.829, 19.608], [0.689, 7.47, 23.562], [5.9, 9.214, 21.596], [2.061, 3.968, 22.08], [2.062, 0.467, 22.082], [9.874, 0.56, 19.673], [8.189, 7.524, 18.386], [1.89, 5.338, 15.56], [0.108, 0.911, 13.779], [4.638, 0.265, 19.421], [9.48, 1.92, 14.91], [7.123, 7.371, 16.946], [5.21, 9.004, 19.668], [3.677, 3.237, 13.488], [3.386, 0.384, 16.873], [9.079, 5.215, 14.765], [4.754, 8.706, 17.771], [10.037, 4.114, 11.347], [8.19, 8.28, 11.933], [2.498, 3.75, 16.212], [7.242, 2.244, 15.307], [5.058, 1.432, 14.767], [0.212, 4.508, 15.419], [10.444, 8.136, 13.597], [9.493, 9.891, 13.475]]}, "structure_after_r2SCAN": {"cell_angstrom": [10.5, 10.5, 29.0], "elements": "Si O O O O O O Si O Si O O Si O Si Si O O O O O O O Si O Si Si Si O Si O O Si O Si O O O Si Si O O O O O O Si Si O O O O O O Si Si O O O O O Si Si O O O O Si O Si O Si Hf O O Hf O O Hf Hf Hf O O Hf O O Hf O O O O O O Hf Hf O O Hf O O O O O O O O Hf O O Hf O O Hf Hf O O Hf O O O O O O Hf O Hf O O O Hf O O O Hf Hf Hf Hf O O O O O Hf Hf O Ga Ga Ga O O O Ga O La Ga O O O O La O O Ga O", "tags": "11101010101011101001100101010110001111101001011000011100110100110100000121111222111222112121221211121112111222122122121122212111121221212121222211111111111111111111", "positions_angstrom": [[8.553, 3.809, 11.73], [2.031, 10.202, 11.127], [1.652, 1.298, 15.051], [4.388, 4.452, 6.27], [4.74, 7.332, 13.524], [7.135, 4.186, 6.203], [0.704, 1.827, 12.292], [8.097, 5.47, 6.579], [5.963, 2.5, 12.467], [2.338, 1.19, 6.015], [6.372, 1.441, 10.009], [5.652, 2.505, 7.648], [5.41, 8.542, 9.634], [7.547, 6.675, 9.964], [3.001, 4.591, 12.585], [0.326, 8.301, 8.64], [6.916, 9.157, 9.77], [5.387, 7.601, 8.248], [7.51, 8.94, 7.182], [6.948, 0.109, 12.26], [5.283, 7.458, 10.815], [2.685, 3.723, 7.983], [7.8, 0.941, 7.772], [0.803, 3.0, 11.217], [9.202, 10.196, 5.626], [6.891, 1.535, 11.527], [0.176, 9.542, 5.958], [4.381, 6.967, 12.012], [9.549, 5.746, 5.878], [3.458, 0.385, 10.755], [2.295, 5.702, 13.541], [5.148, 8.707, 5.986], [6.307, 1.23, 8.42], [0.181, 9.492, 7.572], [1.723, 8.606, 11.099], [8.223, 4.391, 13.211], [9.48, 8.41, 9.52], [2.981, 7.906, 11.918], [7.346, 5.242, 9.297], [5.132, 10.328, 6.243], [8.345, 2.182, 11.768], [1.743, 5.409, 6.043], [5.978, 4.854, 8.484], [4.158, 5.397, 11.782], [0.517, 6.892, 7.85], [3.378, 1.659, 9.741], [4.566, 2.02, 13.231], [0.481, 6.482, 6.276], [0.49, 7.967, 5.49], [2.345, 2.781, 5.557], [3.814, 0.568, 5.697], [4.344, 9.698, 10.068], [1.674, 8.303, 9.518], [2.067, 3.975, 11.448], [2.765, 4.144, 6.412], [6.256, 7.944, 6.918], [7.542, 4.231, 10.534], [7.058, 8.915, 14.224], [8.501, 5.274, 8.154], [4.017, 0.871, 12.208], [6.557, 0.323, 5.58], [7.849, 10.387, 6.511], [7.838, 9.459, 12.961], [9.597, 7.084, 14.479], [1.267, 0.123, 5.385], [0.954, 2.526, 9.657], [5.297, 0.058, 7.868], [2.272, 2.344, 8.728], [1.971, 1.234, 7.598], [5.749, 4.013, 7.094], [7.004, 6.656, 6.299], [8.092, 8.14, 10.268], [9.756, 2.472, 22.839], [7.046, 0.84, 19.603], [6.96, 4.488, 19.343], [0.351, 5.791, 19.189], [9.151, 9.194, 18.182], [3.358, 4.22, 23.265], [1.916, 7.719, 21.744], [4.507, 5.968, 22.832], [2.837, 7.648, 17.836], [1.578, 5.875, 17.653], [4.108, 7.682, 19.592], [9.754, 5.971, 22.847], [5.756, 5.97, 21.247], [5.798, 0.718, 23.213], [0.453, 2.377, 19.176], [1.739, 4.189, 19.595], [8.607, 7.722, 23.274], [1.306, 9.376, 13.924], [8.61, 0.728, 23.274], [1.686, 0.704, 19.68], [8.608, 4.219, 23.269], [4.505, 9.466, 22.837], [0.512, 9.626, 19.123], [0.506, 9.464, 21.262], [4.16, 5.957, 17.614], [0.628, 2.765, 15.868], [7.986, 4.551, 15.914], [0.549, 4.222, 23.212], [6.921, 7.602, 19.586], [4.18, 9.48, 15.074], [4.393, 2.707, 17.444], [3.034, 9.468, 21.45], [1.7, 2.418, 17.619], [9.152, 6.188, 18.144], [3.02, 8.281, 14.146], [8.285, 2.472, 21.45], [0.55, 0.721, 23.212], [7.171, 7.721, 21.74], [0.418, 7.994, 11.755], [3.358, 7.719, 23.264], [9.757, 9.47, 22.849], [5.431, 6.057, 19.185], [8.284, 9.473, 21.463], [3.03, 5.969, 21.448], [8.195, 0.733, 18.04], [0.513, 2.47, 21.256], [4.464, 4.219, 19.481], [7.016, 10.4, 16.632], [0.504, 5.974, 21.26], [3.037, 2.468, 21.455], [5.799, 4.226, 23.212], [5.536, 2.414, 19.069], [3.359, 0.717, 23.268], [6.019, 8.876, 15.907], [2.466, 7.253, 15.747], [7.085, 2.49, 17.602], [9.605, 2.457, 17.383], [7.172, 0.722, 21.746], [1.34, 7.687, 19.52], [8.283, 5.972, 21.459], [5.798, 7.716, 23.208], [8.322, 4.172, 17.883], [7.169, 4.222, 21.74], [3.075, 4.18, 17.888], [4.505, 2.469, 22.844], [1.794, 9.4, 17.602], [5.759, 2.476, 21.262], [9.74, 4.059, 19.337], [0.548, 7.721, 23.222], [5.759, 9.465, 21.255], [1.92, 4.219, 21.739], [1.922, 0.718, 21.741], [9.752, 0.775, 19.328], [8.082, 7.702, 18.109], [1.747, 5.573, 15.306], [0.365, 0.732, 13.728], [4.509, 0.66, 19.118], [9.597, 1.848, 14.744], [6.768, 7.342, 16.91], [4.914, 9.397, 19.426], [3.639, 3.326, 13.367], [3.417, 0.708, 16.66], [9.027, 5.398, 14.586], [4.557, 9.007, 17.529], [10.064, 4.059, 11.297], [8.165, 8.291, 11.879], [2.454, 4.018, 15.926], [7.356, 2.464, 14.873], [5.08, 1.58, 14.685], [0.119, 4.64, 15.178], [10.332, 8.302, 13.426], [9.35, 9.956, 13.377]]}, "run_times": ["melt and quench of 2 cells with the learned potential PET-MAD, 64 runs (164 atoms): 2,254 to 5,695 s each on 4 vCPUs (AMD EPYC, Intel Xeon).", "r²SCAN relaxation, 128 runs (164 atoms): 129 to 1,368 s each on 16 vCPUs (AMD EPYC, Intel Xeon).", "HSE06 single point, 4 runs (164 atoms): 398 to 776 s each on 16 vCPUs (AMD EPYC)."]}